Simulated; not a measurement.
{"material": "amorphous Hf₀.₉Si₀.₁O₂ on monolayer MoSe₂", "family": "amorphous insulators on monolayer channels", "design": {"channel": "MoSe2", "host": "Hf", "guest": "Si", "share": 0.1, "nitrogen": 0}, "what": "one periodic stack of amorphous Hf₀.₉Si₀.₁O₂ and monolayer MoSe₂, with two interfaces", "formula": "Hf36Mo12H8O84Se24Si4", "method": "A stack is periodic, with one perfect trigonal prismatic sheet of 12 formula units between the two faces of a film of the insulator. The film was melted and quenched alone by the learned potential PET-MAD, with every mass set to 25 u, and four hydrogens on each face, which extra anions balance (two H₂O in an oxide). Restraints kept it within 21 Å, the anions apart, and each hydrogen on an anion near its face. That potential, with D3's dispersion, laid the sheet on the film and set the stack's height. Then r²SCAN+rVV10 relaxed its atoms for up to about eight steps at Γ, and r²SCAN at one other k-point lined up the sheet and the film's middle by the potentials at their atoms. The insulator's edges are medians over 6 cells of the glass alone, which PET-MAD quenched and r²SCAN relaxed. They are from PBE0 with 1/ε∞ of exact exchange, in one snapshot of PET-MAD's zero-point and 300 K vibrations. The sheet is cut from the 2H crystal, as r²SCAN+rVV10 relaxes that. Its edges are the free sheet's in HSE06, each moved as spin–orbit coupling moves r²SCAN's. The code is our DFT code, but for the crystal, the spin–orbit shifts and the glass's ε∞, which are VASP's.", "check_against_measurements": {"summary": "This method failed its check, against 20 barriers for holes by photoemission on MoS₂ and WS₂ of one or more layers. A change of insulator was 1.31 eV off (root mean square), where 0.5 was allowed and predicting no change gives 1.28. The values were 1.0 eV off, and the worst, one each of TiO₂ and ZnO, 2.5 eV. Three changes of channel on silica were 0.95 eV off, against 0.57. Six conduction edges by internal photoemission were from 0.4 eV too low to 1.4 eV too high. These figures are from before hydrogen was tethered to the anions in the melt. The channel's gap, which the barrier for electrons subtracts, is unchecked, as are the density, the permittivity and the bonds.", "properties": {}}, "caveats": ["The barriers rest on the dipoles of the film's faces, which the potential and the assumed amount of hydrogen set, and the standard errors leave that out. The potential feels no long-range field, and nothing keeps a film unpolarised. So a stack's barriers are for the film's middle, between faces whose own can differ by 2 eV. An insulator that is grown on a sheet may meet it quite differently, and its screening of the sheet's gap isn't included.", "A stack has a gap if r²SCAN gives it over 0.3 eV at its one k-point. The others are averaged in, and the mean is unsound if they are the majority.", "By our own rule, a cell is partly crystallised if its cations' strongest Bragg peak is over half a perfect crystal's. Glassy ones have 0.15 to 0.4 of it, and some lie between.", "The hybrid's gaps of these glasses can miss those of real films by about 2 eV either way. Silica's is 9.9 eV against a measured 8.9 (Afanas'ev and Stesmans, 2000).", "The quick quench leaves defects in some films, such as molecules of water, or silicon with under four anions."], "this_stack": {"electron_barrier_ev": 2.529, "hole_barrier_ev": 2.154, "r2scan_gap_at_one_k_point_ev": 1.989}, "mean_of_all_stacks": {"electron_barrier_ev": 2.058, "hole_barrier_ev": 2.623, "percent_with_a_gap": 100.0}, "partly_crystallised": false, "strongest_bragg_peak_of_the_cations": 0.422, "closest_pair_across_without_hydrogen": {"atoms": "Se–Hf", "angstrom": 3.07}, "hydrogens_on_no_anion": 0, "oxygens_with_two_or_more_hydrogens": 1, "silicons_with_under_four_anions": 0, "quench_ps": 14.1, "structure_from_learned_potential": {"lattice_angstrom": [[11.46, 0.0, 0.0], [-5.73, 9.924, 0.0], [0.0, 0.0, 25.197]], "sites_fractional": [["Mo", 0.1702, 0.6469, 0.0573], ["Se", 0.8356, 0.3129, 0.9915], ["Se", 0.8359, 0.3127, 0.123], ["Mo", 0.3349, 0.9799, 0.0568], ["Se", 0.0027, 0.6453, 0.993], ["Se", 0.0021, 0.6464, 0.1228], ["Mo", 0.1674, 0.1451, 0.0558], ["Se", 0.8358, 0.8134, 0.9912], ["Se", 0.8343, 0.8127, 0.1224], ["Mo", 0.3354, 0.4802, 0.055], ["Se", 0.0008, 0.1459, 0.9907], ["Se", 0.003, 0.1467, 0.1222], ["Mo", 0.5026, 0.814, 0.0562], ["Se", 0.1678, 0.4806, 0.9905], ["Se", 0.1706, 0.4794, 0.122], ["Mo", 0.5029, 0.3134, 0.0554], ["Se", 0.1679, 0.978, 0.9907], ["Se", 0.1688, 0.9813, 0.1225], ["Mo", 0.6687, 0.6463, 0.0561], ["Se", 0.3347, 0.3106, 0.9893], ["Se", 0.3354, 0.3136, 0.1205], ["Mo", 0.8361, 0.9799, 0.0566], ["Se", 0.5033, 0.6485, 0.9903], ["Se", 0.5009, 0.6457, 0.1213], ["Mo", 0.6697, 0.1463, 0.057], ["Se", 0.3351, 0.8135, 0.991], ["Se", 0.3366, 0.8143, 0.1224], ["Mo", 0.8346, 0.4788, 0.0573], ["Se", 0.5036, 0.1448, 0.9915], ["Se", 0.502, 0.1487, 0.1216], ["Mo", 0.002, 0.8137, 0.0573], ["Se", 0.6708, 0.4803, 0.9903], ["Se", 0.6669, 0.4791, 0.122], ["Mo", 0.0026, 0.3129, 0.0567], ["Se", 0.6699, 0.9807, 0.9909], ["Se", 0.6697, 0.9795, 0.122], ["O", 0.4301, 0.2689, 0.4254], ["O", 0.312, 0.735, 0.5121], ["O", 0.8426, 0.0964, 0.6036], ["O", 0.5216, 0.5274, 0.4466], ["Hf", 0.9125, 0.8174, 0.7327], ["O", 0.3104, 0.8602, 0.6997], ["O", 0.2549, 0.5903, 0.7532], ["O", 0.3933, 0.5238, 0.5807], ["Hf", 0.0768, 0.3958, 0.4812], ["Hf", 0.3801, 0.7233, 0.7041], ["Hf", 0.2199, 0.363, 0.5962], ["O", 0.0853, 0.7146, 0.4658], ["Hf", 0.6963, 0.9121, 0.6308], ["Hf", 0.0413, 0.5306, 0.6205], ["O", 0.796, 0.8253, 0.6645], ["O", 0.1848, 0.5427, 0.4285], ["O", 0.5357, 0.6922, 0.5141], ["O", 0.6006, 0.0089, 0.6543], ["O", 0.9675, 0.9852, 0.4787], ["O", 0.398, 0.4732, 0.8721], ["O", 0.7631, 0.8656, 0.5573], ["O", 0.0116, 0.9386, 0.5944], ["O", 0.6648, 0.2275, 0.6938], ["O", 0.1579, 0.1641, 0.8506], ["O", 0.5232, 0.1123, 0.3209], ["Hf", 0.2112, 0.2155, 0.3317], ["Hf", 0.5524, 0.5219, 0.5316], ["O", 0.1488, 0.1651, 0.4164], ["O", 0.9747, 0.7705, 0.302], ["O", 0.3882, 0.1436, 0.7157], ["O", 0.0941, 0.9006, 0.6995], ["Hf", 0.9537, 0.0396, 0.5534], ["Si", 0.1898, 0.8664, 0.6645], ["O", 0.0177, 0.8767, 0.3944], ["O", 0.9395, 0.9755, 0.7721], ["O", 0.6728, 0.5458, 0.8483], ["Hf", 0.3917, 0.7006, 0.572], ["O", 0.9459, 0.2067, 0.4585], ["Hf", 0.9384, 0.0581, 0.4044], ["O", 0.5441, 0.0232, 0.4265], ["Hf", 0.827, 0.726, 0.3607], ["Hf", 0.8935, 0.5719, 0.4913], ["O", 0.2462, 0.2397, 0.2564], ["O", 0.6561, 0.2838, 0.41], ["Hf", 0.7821, 0.4254, 0.6998], ["Hf", 0.2779, 0.2344, 0.4752], ["Hf", 0.5031, 0.0594, 0.7167], ["O", 0.6953, 0.9347, 0.4658], ["Hf", 0.0847, 0.8951, 0.4716], ["O", 0.9251, 0.4693, 0.8695], ["O", 0.7911, 0.0747, 0.8241], ["O", 0.5649, 0.7412, 0.834], ["O", 0.4389, 0.736, 0.4073], ["O", 0.5333, 0.1945, 0.5949], ["Hf", 0.7536, 0.1988, 0.4505], ["O", 0.1252, 0.2198, 0.5426], ["O", 0.7898, 0.4099, 0.7801], ["O", 0.9751, 0.7558, 0.8831], ["Hf", 0.3511, 0.1512, 0.588], ["O", 0.114, 0.4602, 0.5563], ["O", 0.2067, 0.7393, 0.359], ["O", 0.0812, 0.7311, 0.6313], ["Hf", 0.7004, 0.1847, 0.6047], ["O", 0.9544, 0.7121, 0.7825], ["O", 0.9969, 0.5028, 0.7003], ["O", 0.014, 0.1091, 0.3324], ["O", 0.1733, 0.2779, 0.7481], ["O", 0.2746, 0.9413, 0.4224], ["O", 0.9061, 0.4078, 0.4674], ["Hf", 0.9002, 0.7319, 0.6004], ["O", 0.6568, 0.557, 0.3475], ["Si", 0.4542, 0.9842, 0.2824], ["O", 0.584, 0.4172, 0.6917], ["O", 0.5502, 0.0947, 0.7941], ["O", 0.5636, 0.8907, 0.5638], ["O", 0.9248, 0.7582, 0.518], ["O", 0.7815, 0.097, 0.3843], ["O", 0.265, 0.6534, 0.6344], ["O", 0.4111, 0.3249, 0.539], ["Hf", 0.2661, 0.7514, 0.4356], ["O", 0.6851, 0.4745, 0.4964], ["Hf", 0.6039, 0.9245, 0.8201], ["O", 0.6701, 0.2292, 0.8782], ["O", 0.2973, 0.2637, 0.6387], ["O", 0.8306, 0.6087, 0.4178], ["Hf", 0.0122, 0.1542, 0.8027], ["O", 0.2649, 0.4058, 0.4756], ["Hf", 0.6288, 0.6115, 0.6771], ["O", 0.534, 0.0152, 0.2265], ["Hf", 0.5472, 0.5742, 0.8045], ["O", 0.2939, 0.9127, 0.2768], ["O", 0.527, 0.7282, 0.6509], ["O", 0.2763, 0.9744, 0.6195], ["Hf", 0.4545, 0.1192, 0.3927], ["O", 0.2842, 0.0891, 0.3452], ["O", 0.4066, 0.1393, 0.8722], ["O", 0.5045, 0.9626, 0.8768], ["Hf", 0.6296, 0.4487, 0.4145], ["O", 0.2404, 0.0613, 0.5142], ["O", 0.7666, 0.8589, 0.376], ["Hf", 0.3454, 0.2716, 0.8635], ["O", 0.843, 0.3677, 0.6268], ["Hf", 0.1713, 0.8815, 0.3412], ["O", 0.9236, 0.5699, 0.5694], ["O", 0.9876, 0.2632, 0.871], ["O", 0.1098, 0.3809, 0.6514], ["O", 0.3077, 0.41, 0.3555], ["O", 0.8283, 0.6218, 0.6745], ["O", 0.7021, 0.6799, 0.7515], ["Hf", 0.1092, 0.4153, 0.7284], ["O", 0.7164, 0.1769, 0.5259], ["Hf", 0.837, 0.2912, 0.8346], ["O", 0.523, 0.8809, 0.7465], ["Si", 0.5263, 0.109, 0.8584], ["O", 0.4894, 0.8731, 0.3166], ["O", 0.6799, 0.6079, 0.5931], ["Hf", 0.3794, 0.3102, 0.7176], ["O", 0.4505, 0.5303, 0.7234], ["Hf", 0.3616, 0.5326, 0.4139], ["Hf", 0.6162, 0.9128, 0.3898], ["Si", 0.6426, 0.8507, 0.5187], ["O", 0.9515, 0.2866, 0.77], ["Hf", 0.8494, 0.5687, 0.8321], ["O", 0.4315, 0.3485, 0.796], ["H", 0.2818, 0.2541, 0.2213], ["H", 0.965, 0.7271, 0.2684], ["H", 0.4813, 0.9541, 0.1986], ["H", 0.4043, 0.7908, 0.3239], ["H", 0.0396, 0.8219, 0.8589], ["H", 0.0624, 0.341, 0.8868], ["H", 0.0212, 0.7543, 0.9152], ["H", 0.4125, 0.5317, 0.9018]]}, "structure_after_r2scan": {"lattice_angstrom": [[11.46, 0.0, 0.0], [-5.73, 9.924, 0.0], [0.0, 0.0, 25.197]], "sites_fractional": [["Mo", 0.1884, 0.6258, 0.0538], ["Se", 0.8535, 0.2922, 0.9869], ["Se", 0.8539, 0.2919, 0.1191], ["Mo", 0.3532, 0.9596, 0.053], ["Se", 0.0218, 0.6252, 0.9888], ["Se", 0.0201, 0.6256, 0.1192], ["Mo", 0.186, 0.1248, 0.0515], ["Se", 0.8541, 0.793, 0.9869], ["Se", 0.8529, 0.7921, 0.1188], ["Mo", 0.3536, 0.4601, 0.0514], ["Se", 0.0185, 0.125, 0.9862], ["Se", 0.0212, 0.1257, 0.1184], ["Mo", 0.5212, 0.7938, 0.0526], ["Se", 0.1856, 0.4602, 0.9864], ["Se", 0.1883, 0.4581, 0.1188], ["Mo", 0.5216, 0.2937, 0.051], ["Se", 0.1866, 0.9576, 0.9864], ["Se", 0.1871, 0.9609, 0.1189], ["Mo", 0.6876, 0.6254, 0.0523], ["Se", 0.353, 0.2925, 0.9849], ["Se", 0.354, 0.2929, 0.1166], ["Mo", 0.8534, 0.9592, 0.0527], ["Se", 0.5226, 0.6289, 0.9866], ["Se", 0.52, 0.6253, 0.1179], ["Mo", 0.6875, 0.126, 0.0528], ["Se", 0.3532, 0.7925, 0.987], ["Se", 0.3552, 0.7939, 0.1191], ["Mo", 0.8531, 0.458, 0.053], ["Se", 0.5203, 0.1241, 0.9873], ["Se", 0.5208, 0.1292, 0.1179], ["Mo", 0.0206, 0.7933, 0.0532], ["Se", 0.69, 0.4604, 0.9855], ["Se", 0.6859, 0.4582, 0.1182], ["Mo", 0.0205, 0.2924, 0.0527], ["Se", 0.6875, 0.9599, 0.9863], ["Se", 0.6877, 0.9597, 0.1188], ["O", 0.4247, 0.2763, 0.4249], ["O", 0.307, 0.7448, 0.5161], ["O", 0.8392, 0.1065, 0.6039], ["O", 0.51, 0.5299, 0.4492], ["Hf", 0.9063, 0.8212, 0.7342], ["O", 0.3074, 0.8626, 0.701], ["O", 0.2402, 0.5927, 0.7563], ["O", 0.3858, 0.5292, 0.5812], ["Hf", 0.0704, 0.4069, 0.4821], ["Hf", 0.377, 0.7165, 0.7079], ["Hf", 0.212, 0.3692, 0.5975], ["O", 0.0815, 0.7261, 0.4657], ["Hf", 0.695, 0.9236, 0.6326], ["Hf", 0.0353, 0.536, 0.6219], ["O", 0.7909, 0.8337, 0.6669], ["O", 0.1818, 0.557, 0.4315], ["O", 0.5318, 0.7012, 0.5166], ["O", 0.5988, 0.0193, 0.6558], ["O", 0.9571, 0.9897, 0.48], ["O", 0.3865, 0.4779, 0.8712], ["O", 0.7581, 0.8741, 0.559], ["O", 0.0069, 0.9467, 0.5968], ["O", 0.6506, 0.235, 0.6935], ["O", 0.156, 0.1711, 0.8502], ["O", 0.517, 0.1134, 0.3206], ["Hf", 0.2068, 0.2227, 0.3349], ["Hf", 0.5472, 0.5299, 0.5336], ["O", 0.1436, 0.1572, 0.4191], ["O", 0.9699, 0.7691, 0.3034], ["O", 0.38, 0.1477, 0.7187], ["O", 0.0881, 0.9011, 0.7015], ["Hf", 0.9492, 0.0466, 0.5549], ["Si", 0.1872, 0.8704, 0.667], ["O", 0.0108, 0.8834, 0.3938], ["O", 0.934, 0.9802, 0.773], ["O", 0.6672, 0.5536, 0.8505], ["Hf", 0.3902, 0.7099, 0.5755], ["O", 0.9447, 0.218, 0.4575], ["Hf", 0.9309, 0.0634, 0.4057], ["O", 0.5356, 0.0286, 0.4271], ["Hf", 0.8209, 0.7324, 0.3609], ["Hf", 0.8898, 0.5834, 0.4922], ["O", 0.244, 0.2459, 0.2594], ["O", 0.6501, 0.2919, 0.4099], ["Hf", 0.7739, 0.4314, 0.7002], ["Hf", 0.2757, 0.2438, 0.4761], ["Hf", 0.4953, 0.0606, 0.7173], ["O", 0.6893, 0.9423, 0.4669], ["Hf", 0.0806, 0.9074, 0.4708], ["O", 0.919, 0.4718, 0.8702], ["O", 0.7863, 0.0785, 0.8259], ["O", 0.5594, 0.7469, 0.8368], ["O", 0.4366, 0.7451, 0.4119], ["O", 0.5247, 0.1979, 0.5934], ["Hf", 0.7509, 0.21, 0.4505], ["O", 0.1216, 0.2252, 0.5443], ["O", 0.7821, 0.4143, 0.7808], ["O", 0.9955, 0.7504, 0.8834], ["Hf", 0.3421, 0.1556, 0.5885], ["O", 0.1063, 0.465, 0.5577], ["O", 0.2164, 0.7555, 0.3609], ["O", 0.0798, 0.737, 0.6324], ["Hf", 0.6933, 0.1922, 0.6048], ["O", 0.9452, 0.7148, 0.7842], ["O", 0.9863, 0.5057, 0.7012], ["O", 0.0105, 0.1247, 0.3349], ["O", 0.1671, 0.2843, 0.7485], ["O", 0.2687, 0.9527, 0.4242], ["O", 0.9007, 0.4183, 0.4669], ["Hf", 0.8977, 0.7392, 0.6015], ["O", 0.65, 0.5638, 0.3494], ["Si", 0.4469, 0.9831, 0.2829], ["O", 0.5701, 0.4265, 0.6923], ["O", 0.5478, 0.0998, 0.7942], ["O", 0.5604, 0.903, 0.5651], ["O", 0.9226, 0.7685, 0.5195], ["O", 0.7744, 0.1039, 0.3857], ["O", 0.2608, 0.6531, 0.6378], ["O", 0.4066, 0.3324, 0.5402], ["Hf", 0.2665, 0.7663, 0.4397], ["O", 0.681, 0.4851, 0.4975], ["Hf", 0.599, 0.9291, 0.8211], ["O", 0.6652, 0.2328, 0.8789], ["O", 0.2906, 0.2701, 0.6396], ["O", 0.8247, 0.6198, 0.4194], ["Hf", 0.0075, 0.1589, 0.8032], ["O", 0.2526, 0.4084, 0.4754], ["Hf", 0.6225, 0.6226, 0.6775], ["O", 0.5308, 0.008, 0.2283], ["Hf", 0.5423, 0.582, 0.8059], ["O", 0.287, 0.9177, 0.2765], ["O", 0.5251, 0.7385, 0.6488], ["O", 0.2734, 0.9833, 0.6232], ["Hf", 0.4502, 0.1267, 0.3922], ["O", 0.2792, 0.0944, 0.3453], ["O", 0.4032, 0.1464, 0.871], ["O", 0.497, 0.9662, 0.877], ["Hf", 0.6234, 0.457, 0.4165], ["O", 0.2337, 0.0691, 0.5158], ["O", 0.7608, 0.8662, 0.3768], ["Hf", 0.3421, 0.279, 0.8631], ["O", 0.8333, 0.3757, 0.6272], ["Hf", 0.1669, 0.8875, 0.3416], ["O", 0.9206, 0.5783, 0.5699], ["O", 0.9858, 0.2698, 0.8708], ["O", 0.1005, 0.384, 0.6528], ["O", 0.2978, 0.4165, 0.3586], ["O", 0.8222, 0.6286, 0.6755], ["O", 0.6958, 0.6839, 0.7527], ["Hf", 0.0983, 0.4187, 0.7297], ["O", 0.7148, 0.1874, 0.5258], ["Hf", 0.8317, 0.2945, 0.8352], ["O", 0.5189, 0.8829, 0.7472], ["Si", 0.5214, 0.1135, 0.8584], ["O", 0.474, 0.8706, 0.3194], ["O", 0.6764, 0.6169, 0.5943], ["Hf", 0.3705, 0.311, 0.718], ["O", 0.4439, 0.5566, 0.7238], ["Hf", 0.3538, 0.5412, 0.4161], ["Hf", 0.6096, 0.9194, 0.3905], ["Si", 0.638, 0.8605, 0.5204], ["O", 0.9408, 0.2866, 0.7699], ["Hf", 0.8413, 0.5703, 0.8334], ["O", 0.428, 0.3611, 0.7953], ["H", 0.286, 0.2327, 0.229], ["H", 0.9611, 0.7209, 0.271], ["H", 0.49, 0.9355, 0.2029], ["H", 0.3838, 0.799, 0.3311], ["H", 0.0464, 0.8128, 0.8552], ["H", 0.0623, 0.3475, 0.8861], ["H", 0.0561, 0.7297, 0.9027], ["H", 0.3952, 0.5377, 0.8997]]}, "definitions": "The barrier for holes is the channel's valence edge less the insulator's, and that for electrons is the insulator's conduction edge less the channel's. By our own rule, the glass's valence edge passes over one filled level for every 20 anions, which in oxides usually puts it 0.2 to 0.7 eV under the highest, and with nitrogen can put it further. Its conduction edge passes over up to as many empty levels that are spread over fewer than ten atoms.", "run_times": ["r²SCAN and HSE06 on the channel in our DFT code, 2 runs (3 to 12 atoms): 10 to 58 s each on 16 vCPUs (AMD EPYC).", "melt, quench and vibrations of the glass with PET-MAD, 6 runs (99 atoms): 1,576 to 2,757 s each on 4 vCPUs (AMD EPYC).", "r²SCAN relaxation of the glass in our DFT code, 6 runs (99 atoms): 158 to 299 s each on 16 vCPUs (AMD EPYC, Intel Xeon).", "levels of the glass in our DFT code, once with HSE06 and twice with dielectric-dependent PBE0, 6 runs (99 atoms): 419 to 753 s each on 16 vCPUs (AMD EPYC, Intel Xeon).", "melt and quench of the film with PET-MAD, 16 runs (132 atoms): 830 to 1,833 s each on 4 vCPUs (AMD EPYC, Intel Xeon).", "relaxation of the sheet on the film with PET-MAD and D3, 16 runs (168 atoms): 547 to 897 s each on 4 vCPUs (AMD EPYC).", "r²SCAN+rVV10 relaxation of the stack in our DFT code, 16 runs (168 atoms): 97 to 411 s each on 16 vCPUs (AMD EPYC, Intel Xeon)."]}